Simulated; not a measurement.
{"formula": "GaP3O9", "space_group": "Cc", "property": "orbital make-up of the electronic states", "method": {"name": "r²SCAN, with Löwdin's projections of the states", "program": "our DFT code", "known_error": "In our tests on 61 crystals, our DFT code and VASP agreed within 0.05 eV on a centre and 1 point on a share nine times in ten, but another choice of orbitals often changes a share by 10 to 60% of itself, and typically moves a centre by 0.1 eV, or by 0.3 for an early metal's d and 0.7 for a metal's p."}, "notes": ["Our DFT code projects the states on free atoms' orbitals, made orthogonal by Löwdin's method, and our own script averages over energy, so counts and shares are approximate.", "A shell's centre is the mean energy of the middle 80% of its filled states, over all its element's atoms, and its marks are the means around their 10% and 90% points. Its count includes its share of the bonds, so a formally empty shell has one too.", "Energies are from the valence-band top, and states are counted down to −12 eV, or −17 for Ga 4s. A shell may have gaps between its marks, so its centre is a mean and needn't be a level. Weight in a distant band can pull a mark far out, and the centre too.", "The shares of the highest filled and the lowest empty state are means over any states that are degenerate with them. Those within 0.3 eV can differ, since a flatter band nearby can outweigh that state.", "The remaining notes are on the crystal's structure and ground state.", "A crystal with this formula and space group has been made, but this one began from another, predicted structure, and needn't have the same arrangement of atoms.", "The gap in r²SCAN is typically 20 to 30% too narrow, by our tests."], "caution": "Some of these results are doubtful; see the notes after them.", "values": {"filled_shells": {"Ga 4s": {"electrons_per_atom": 0.5, "centre_eV": -7.58, "lower_mark_eV": -9.2, "upper_mark_eV": -4.8}, "Ga 4p": {"electrons_per_atom": 0.8, "centre_eV": -5.34, "lower_mark_eV": -6.9, "upper_mark_eV": -2.5}, "P 3p": {"electrons_per_atom": 1.1, "centre_eV": -5.87, "lower_mark_eV": -10.3, "upper_mark_eV": -1.9}, "O 2p": {"electrons_per_atom": 5.0, "centre_eV": -2.9, "lower_mark_eV": -7.7, "upper_mark_eV": -0.5}}, "shares_within_0.3_eV_of_the_valence_band_top_percent": {"O 2p": 97, "P 3p": 1, "the rest": 2}, "shares_within_0.3_eV_of_the_conduction_band_bottom_percent": {"Ga 4s": 31, "O 2p": 8, "Ga 4p": 2, "P 3p": 2, "the rest": 57}, "shares_of_the_highest_filled_state_percent": {"O 2p": 97, "P 3p": 1, "the rest": 2}, "shares_of_the_lowest_empty_state_percent": {"Ga 4s": 32, "O 2p": 7, "P 3p": 1, "the rest": 60}}, "structure": {"cell": {"a": 13.005, "b": 6.403, "c": 9.331, "beta": 126.53}, "sites": [["Ga", "4a", 0, 0.239, 0], ["P", "4a", 0.1354, 0.1022, 0.8214], ["P", "4a", 0.2432, 0.4513, 0.7362], ["P", "4a", 0.3628, 0.0859, 0.676], ["O", "4a", 0.026, 0.1154, 0.8327], ["O", "4a", 0.1186, 0.0378, 0.1819], ["O", "4a", 0.1524, 0.4046, 0.0892], ["O", "4a", 0.1656, 0.3294, 0.7906], ["O", "4a", 0.2653, 0.0525, 0.0084], ["O", "4a", 0.2783, 0.2832, 0.6465], ["O", "4a", 0.3589, 0.4596, 0.4028], ["O", "4a", 0.3988, 0.0277, 0.3392], ["O", "4a", 0.4684, 0.1514, 0.6659]], "relaxed_in": "r²SCAN", "starting_structure": "a calculated one from the Alexandria database"}, "ground_state": {"method": "r²SCAN", "program": "our DFT code", "energy_above_hull_meV_per_atom": 8, "magnetic_order": "none"}, "notes_on_the_results": {"notes": ["What a shell has below the lowest energy that is counted, as in the 2s bands of N, O and F, is left out, so its count can be short. That limit may run through a band here, so the marks and centres of P 3p may depend on it.", "The rest of the states lies in shells that aren't named, such as most elements' outer s, or in no orbital, as between the atoms. At the conduction-band bottom it is so large that the named shells are a poor description.", "The remaining notes are on the crystal's structure and ground state.", "The crystal lies 8 meV per atom above another structure of this formula, one from the Materials Project in space group Cc too but with its atoms arranged differently."]}, "run_times": {"this_property": ["Our DFT code, r²SCAN single point with density of states (26 atoms, 5×5×5 k-mesh, 10×10×10 k-mesh for the density of states): 2.2 min on 16 vCPUs (AMD EPYC)."]}}